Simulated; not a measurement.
{"formula": "Ba3B6O11F2", "space_group": "P2_1", "property": "dielectric response", "method": {"name": "r²SCAN perturbation theory, at 0 K", "program": "dft", "known_error": "In our tests against measurements, in r²SCAN, electronic permittivities of main-group and closed-shell compounds were typically 4% too high (65 crystals), and static ones under 20 were 4% off (85, mostly measured at room temperature)."}, "notes": ["The indices and the reflectance, at normal incidence, hold well below the gap and above the vibrations, and the polarisability is by Clausius and Mossotti's relation. A single permittivity is a mean over directions, and the single index and the reflectance follow from the mean electronic permittivity. The principal indices are listed lowest first, and the birefringence is their spread.", "Tensors have x along a and y in the plane of a and b, and a Born tensor is that of the atom at its site's listed position, with a row for each direction of the field. An element's sites are numbered in the structure's order.", "The listed frequencies are harmonic, at Γ and transverse, with each degenerate set given once. Stability away from Γ wasn't calculated.", "The static permittivity is for a cell that keeps its shape, so it leaves out any part from a piezoelectric strain.", "The remaining notes are on the crystal's structure and ground state.", "The gap in r²SCAN is typically 20 to 30% too narrow, by our tests."], "values": {"static_permittivity": 8.65, "electronic_permittivity": 2.75, "ionic_permittivity": 5.89, "refractive_index": 1.66, "principal_refractive_indices": [1.627, 1.675, 1.675], "birefringence": 0.048, "reflectance_below_the_gap": 0.061, "electronic_polarisability_Å3_per_formula_unit": 23.4, "static_permittivity_tensor": [[8.85, 0, -0.39], [0, 7.98, 0], [-0.39, 0, 9.11]], "electronic_permittivity_tensor": [[2.75, 0, 0.07], [0, 2.81, 0], [0.07, 0, 2.7]], "born_charges_e": [{"site": "Ba1", "mean": 2.71, "tensor": [[2.37, -0.06, 0.09], [-0.09, 2.95, 0.04], [0.16, 0.06, 2.79]]}, {"site": "Ba2", "mean": 2.7, "tensor": [[2.86, -0.01, 0.27], [0.03, 2.83, 0.23], [0.21, 0.27, 2.42]]}, {"site": "Ba3", "mean": 2.71, "tensor": [[2.89, -0.33, 0.03], [-0.26, 2.66, 0.15], [0.02, 0.16, 2.6]]}, {"site": "B1", "mean": 2.1, "tensor": [[1.77, 0.14, 0.83], [0.01, 2.84, -0.48], [0.96, -0.43, 1.7]]}, {"site": "B2", "mean": 2.52, "tensor": [[2.27, -0.05, 0.04], [-0.01, 2.74, -0.11], [-0.08, -0.11, 2.54]]}, {"site": "B3", "mean": 2.51, "tensor": [[2.61, 0.02, -0.06], [-0.12, 2.44, -0.33], [-0.07, -0.19, 2.48]]}, {"site": "B4", "mean": 2.51, "tensor": [[2.29, -0.35, -0.06], [-0.01, 2.67, -0.01], [-0.12, -0.13, 2.55]]}, {"site": "B5", "mean": 2.06, "tensor": [[2.6, -0.05, 0.88], [0.15, 2.52, -0.07], [0.81, -0.05, 1.06]]}, {"site": "B6", "mean": 2.48, "tensor": [[2.65, -0.01, 0.05], [0.14, 2.24, -0.09], [0.18, -0.09, 2.56]]}, {"site": "O1", "mean": -1.87, "tensor": [[-1.66, -0.17, 0.58], [-0.06, -1.69, 0.09], [0.58, 0.13, -2.27]]}, {"site": "O2", "mean": -1.71, "tensor": [[-1.31, -0.1, -0.18], [-0.03, -2.47, 0.41], [-0.17, 0.36, -1.34]]}, {"site": "O3", "mean": -1.82, "tensor": [[-1.59, 0.21, -0.16], [0.21, -2.27, 0.23], [-0.13, 0.23, -1.6]]}, {"site": "O4", "mean": -1.72, "tensor": [[-2.23, -0.28, -0.54], [-0.35, -1.64, -0.02], [-0.58, -0.01, -1.3]]}, {"site": "O5", "mean": -1.86, "tensor": [[-1.29, -0.06, 0.21], [-0.04, -2.19, 0.72], [0.27, 0.7, -2.09]]}, {"site": "O6", "mean": -1.77, "tensor": [[-1.49, 0.28, -0.17], [0.31, -2.08, 0.8], [-0.27, 0.89, -1.73]]}, {"site": "O7", "mean": -1.7, "tensor": [[-1.84, 0.03, -0.5], [-0.01, -1.5, -0.24], [-0.61, -0.22, -1.77]]}, {"site": "O8", "mean": -1.89, "tensor": [[-2.18, 0.06, 0.51], [0.06, -1.41, 0.24], [0.48, 0.22, -2.07]]}, {"site": "O9", "mean": -1.73, "tensor": [[-1.76, 0.31, -0.26], [0.23, -2.16, 0.26], [-0.19, 0.17, -1.27]]}, {"site": "O10", "mean": -1.79, "tensor": [[-1.82, 0.28, -0.22], [0.23, -1.98, 0.31], [-0.23, 0.34, -1.57]]}, {"site": "O11", "mean": -1.73, "tensor": [[-2.57, 0.17, -0.56], [0.14, -1.26, 0.16], [-0.46, 0.17, -1.38]]}, {"site": "F1", "mean": -1.35, "tensor": [[-1.32, 0.03, -0.41], [0.01, -1.61, -0.01], [-0.39, -0.02, -1.13]]}, {"site": "F2", "mean": -1.35, "tensor": [[-1.24, 0, -0.37], [-0.01, -1.62, -0.06], [-0.39, -0.05, -1.2]]}], "infrared_active_frequencies_cm-1": [39, 73, 73, 74, 77, 81, 83, 85, 88, 93, 95, 97, 97, 101, 111, 117, 119, 123, 128, 139, 141, 153, 153, 161, 164, 166, 179, 195, 197, 208, 213, 231, 238, 241, 242, 254, 255, 256, 258, 277, 282, 285, 287, 293, 297, 302, 310, 314, 320, 324, 335, 361, 364, 368, 379, 394, 410, 443, 456, 456, 462, 462, 479, 484, 488, 497, 513, 532, 549, 574, 594, 602, 616, 616, 621, 626, 648, 657, 661, 686, 687, 705, 711, 718, 719, 724, 726, 748, 763, 774, 777, 779, 803, 815, 835, 859, 866, 867, 872, 891, 894, 916, 920, 934, 939, 955, 972, 1016, 1018, 1023, 1036, 1046, 1054, 1058, 1060, 1080, 1088, 1112, 1121, 1131, 1143, 1307, 1316, 1328, 1360, 1360, 1368, 1369, 1408], "permittivity_that_each_adds": [0.01, 0.16, 0.0, 0.01, 0.18, 0.07, 0.36, 0.03, 0.02, 0.0, 0.01, 0.12, 0.09, 0.01, 0.1, 1.1, 0.29, 0.58, 0.03, 0.34, 0.02, 0.06, 0.21, 0.0, 0.09, 0.02, 0.02, 0.03, 0.03, 0.0, 0.01, 0.01, 0.0, 0.0, 0.24, 0.16, 0.13, 0.02, 0.01, 0.0, 0.0, 0.05, 0.01, 0.01, 0.03, 0.01, 0.0, 0.0, 0.0, 0.0, 0.0, 0.0, 0.0, 0.0, 0.0, 0.0, 0.0, 0.0, 0.0, 0.0, 0.0, 0.0, 0.0, 0.0, 0.0, 0.0, 0.0, 0.01, 0.01, 0.01, 0.0, 0.0, 0.01, 0.0, 0.0, 0.0, 0.02, 0.0, 0.0, 0.0, 0.05, 0.03, 0.03, 0.04, 0.0, 0.0, 0.01, 0.0, 0.02, 0.01, 0.04, 0.03, 0.01, 0.01, 0.03, 0.03, 0.05, 0.0, 0.12, 0.06, 0.04, 0.07, 0.01, 0.1, 0.06, 0.01, 0.01, 0.02, 0.03, 0.01, 0.01, 0.01, 0.0, 0.02, 0.01, 0.01, 0.01, 0.0, 0.01, 0.0, 0.0, 0.02, 0.04, 0.02, 0.01, 0.0, 0.01, 0.02, 0.0], "other_optical_frequencies_cm-1": [], "highest_polar_longitudinal_frequency_cm-1": 1411}, "structure": {"cell": {"a": 6.571, "b": 8.521, "c": 9.696, "beta": 101.27}, "sites": [["Ba", "2a", 0.0054, 0, 0.2398], ["Ba", "2a", 0.4363, 0.1537, 0.9649], ["Ba", "2a", 0.4383, 0.6465, 0.4578], ["B", "2a", 0.0052, 0.3202, 0.4524], ["B", "2a", 0.0791, 0.6274, 0.1358], ["B", "2a", 0.0821, 0.8528, 0.9338], ["B", "2a", 0.0916, 0.0959, 0.6349], ["B", "2a", 0.289, 0.3818, 0.2026], ["B", "2a", 0.3091, 0.8596, 0.7335], ["O", "2a", 0.0067, 0.6761, 0.2648], ["O", "2a", 0.0538, 0.4765, 0.4483], ["O", "2a", 0.0578, 0.022, 0.9584], ["O", "2a", 0.1164, 0.2917, 0.1582], ["O", "2a", 0.1214, 0.773, 0.0692], ["O", "2a", 0.1415, 0.2207, 0.535], ["O", "2a", 0.1765, 0.7612, 0.6237], ["O", "2a", 0.2618, 0.8214, 0.8687], ["O", "2a", 0.2841, 0.5414, 0.1864], ["O", "2a", 0.2876, 0.0241, 0.6958], ["O", "2a", 0.4704, 0.307, 0.2637], ["F", "2a", 0.3583, 0.4359, 0.8874], ["F", "2a", 0.3675, 0.933, 0.3863]], "relaxed_in": "r²SCAN", "starting_structure": "a measured one from the Crystallography Open Database"}, "ground_state": {"method": "r²SCAN", "program": "dft", "energy_above_hull_meV_per_atom": 0, "magnetic_order": "none"}, "notes_on_the_results": {"notes": ["Of the 5.89 that the ions add to the mean permittivity, 1.10 comes from the vibration at 117 cm⁻¹ (kinetic energy 46% Ba and 42% O) and 0.58 from that at 123 cm⁻¹ (56% Ba and 28% O). The lowest vibration that adds 0.1 or more is at 73 cm⁻¹ (58% Ba, 29% F and 10% O), and adds 0.16. The polar vibrations' mean frequency, weighted by what each adds and taken over inverse squares, is 129 cm⁻¹.", "The lowest optical vibration's kinetic energy is 86% Ba, and the highest one's 70% B and 30% O."]}, "run_times": {"this_property": ["r²SCAN DFPT Γ-point phonons, permittivity and Born charges with their ground state (44 atoms, 24 k-points, further k-points of its own for the field's response): 5.0 min on 16 vCPUs (AMD EPYC)."]}}